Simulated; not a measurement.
{"formula": "HoSb", "space_group": "Fm-3m", "property": "orbital make-up of the electronic states", "method": {"name": "r²SCAN+rVV10, with Löwdin's projections of the states", "program": "our DFT code", "known_error": "In our tests on 61 crystals, our DFT code and VASP agreed within 0.05 eV on a centre and 1 point on a share nine times in ten, but another choice of orbitals often changes a share by 10 to 60% of itself, and typically moves a centre by 0.1 eV, or by 0.3 for an early metal's d and 0.7 for a metal's p."}, "notes": ["Our DFT code projects the states on free atoms' orbitals, made orthogonal by Löwdin's method, and our own script averages over energy, so counts and shares are approximate.", "A shell's centre is the mean energy of the middle 80% of its filled states, over all its element's atoms, and its marks are the means around their 10% and 90% points. Its count includes its share of the bonds, so a formally empty shell has one too.", "Energies are from the Fermi level, and states are counted down to −17 eV. A shell may have gaps between its marks, so its centre is a mean and needn't be a level. Weight in a distant band can pull a mark far out, and the centre too.", "Densities of states are of both spins, and are converged to about 5%, except beside narrow peaks and in dips. Those at the Fermi level are averaged over about 0.1 eV, so beside a steep edge they take in its tail.", "The rest of the states lies in shells that aren't named, such as most elements' outer s, or in no orbital, as between the atoms. Most metals' empty p shells aren't projected on, so their neighbours' counts and shares take in part of that weight.", "The d shell of Ho is wide enough to take in part of the neighbours' states, so its weight in the filled states and at the Fermi level can be too high.", "These states are calculated without spin–orbit coupling, which would split Sb 5p.", "The remaining notes are on the crystal's structure and ground state.", "Ho is calculated as trivalent, with its 4f electrons held in the core, so their moment and levels are left out. Its PAW file is pslibrary's, regenerated with an added f projector that was set by agreement with VASP.", "The ground state's values with spin–orbit coupling are our DFT code's without it, plus the changes that VASP finds in r²SCAN, since our DFT code can't add it with our PAW files that hold 4f electrons in the core."], "structure": {"cell": {"a": 6.131}, "sites": [["Ho", "4a", 0, 0, 0], ["Sb", "4b", 0.5, 0.5, 0.5]], "relaxed_in": "r²SCAN+rVV10", "starting_structure": "a measured one from the Crystallography Open Database"}, "values": {"filled_shells": {"Ho 5d": {"electrons_per_atom": 2.0, "centre_eV": null, "lower_mark_eV": null, "upper_mark_eV": -1.2}, "Sb 5s": {"electrons_per_atom": 1.5, "centre_eV": -9.19, "lower_mark_eV": -9.8, "upper_mark_eV": -8.2}, "Sb 5p": {"electrons_per_atom": 3.9, "centre_eV": -2.33, "lower_mark_eV": -3.8, "upper_mark_eV": -1.2}}, "states_at_the_fermi_level_per_eV_per_atom": 0.11, "mean_states_per_eV_per_atom_in_ranges_from_the_fermi_level": {"−1.5 to 0 eV": 0.37, "−0.3 to 0 eV": 0.11, "0 to 0.3 eV": 0.12, "0 to 1.5 eV": 0.25}, "shares_at_the_fermi_level_percent": {"Ho 5d": 58, "Sb 5p": 39, "the rest": 3}, "states_at_the_fermi_level_per_eV_per_atom_of_its_element": {"Ho 5d": 0.13, "Sb 5s": 0.0, "Sb 5p": 0.089}}, "ground_state": {"method": "r²SCAN+rVV10", "program": "our DFT code", "energy_above_hull_meV_per_atom": 0, "magnetic_order_without_4f_moments": "none"}, "notes_on_the_results": {"notes": ["Part of Ho 5d lies far down, among the s bands, which pull its lower mark down to −8.0 eV, and can pull its centre too, which comes out at −2.67 eV, so neither is given as a value.", "Within 1.5 eV of the Fermi level the density of states, per eV and atom and averaged over about 0.1 eV, is highest (0.95) at the lower end of that range. Within 1.5 eV of the Fermi level it is lowest (0.10) at −0.25 eV."]}, "run_times": {"this_property": ["Our DFT code, r²SCAN+rVV10 single point with density of states (2 atoms, 10×10×10 k-mesh, 19×19×19 k-mesh for the density of states): 9 s on 4 vCPUs (AMD EPYC)."]}}